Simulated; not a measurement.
{"formula": "La4GeAsI2", "space_group": "P2/m", "property": "relaxed structure and formation energy", "method": {"name": "r²SCAN+rVV10", "program": "dft"}, "notes": ["A learned potential took the relaxation's first steps, and DFT finished it. No distortion of lower symmetry was looked for, except any that an order of spins or orbitals brings, so the crystal may be unstable against one.", "The values with spin–orbit coupling rest on a further run, with no atom moved. All the others leave it out.", "The hull is built from a list of measured and predicted phases of these elements, in the same method. Most of those were relaxed by a learned potential and then loosely by DFT, which in a few left the potential's cell as it was.", "The states at the Fermi level are averaged over about 0.1 eV.", "A label such as La1 counts that element's sites, in the structure's order.", "Our list of phases has no other structure of this formula, so none was compared."], "values": {"formation_energy_eV_per_atom": -1.477, "energy_above_hull_meV_per_atom": 1, "cohesive_energy_eV_per_atom": 4.85, "band_gap_eV": 0.0, "states_at_fermi_level_per_eV_per_atom": 0.49, "unenhanced_sommerfeld_coefficient_mJ_per_K2_per_mol_of_atoms": 1.16, "density_g_per_cm3": 6.1, "volume_Å3_per_atom": 32.59, "magnetic_order": "none", "formation_energy_with_spin_orbit_eV_per_atom": -1.471, "band_gap_with_spin_orbit_eV": 0.0, "states_at_fermi_level_with_spin_orbit_per_eV_per_atom": 0.49, "dimensions_of_bonding": 3, "is_polar": false, "nearest_neighbours_Å": {"La–Ge": 2.98, "La–As": 2.99, "La–I": 3.42}, "neighbours": {"La1": "1 Ge at 2.98 Å, 2 As at 2.99 Å, 3 I (2 at 3.43 and 1 at 3.44 Å) and 3 La at 4.04 Å", "La2": "2 Ge at 2.99 Å, 1 As at 3.00 Å, 3 I (1 at 3.42 and 2 at 3.43 Å) and 3 La at 4.04 Å", "Ge": "6 La (2 at 2.98 and 4 at 2.99 Å) [octahedron, angles 85 to 95°]", "As": "6 La (4 at 2.99 and 2 at 3.00 Å)", "I1": "6 La (2 at 3.42 and 4 at 3.43 Å)", "I2": "6 La (4 at 3.43 and 2 at 3.44 Å)"}, "lowest_mixture_of_other_formulas": [{"formula": "La2AsI", "space_group": "P6_3/mmc", "share_of_atoms": 0.5, "formation_energy_eV_per_atom": -1.658, "structure_is_by_analogy": true}, {"formula": "La2GeI", "space_group": "R-3m", "share_of_atoms": 0.5, "formation_energy_eV_per_atom": -1.299, "structure_is_from": "Alexandria"}], "energy_above_that_mixture_meV_per_atom": 1}, "structure": {"cell": {"a": 7.643, "b": 4.412, "c": 8.139, "beta": 108.23}, "sites": [["La", "2m", 0.2652, 0, 0.7982], ["La", "2n", 0.2335, 0.5, 0.2031], ["Ge", "1a", 0, 0, 0], ["As", "1e", 0.5, 0.5, 0], ["I", "1f", 0, 0.5, 0.5], ["I", "1g", 0.5, 0, 0.5]], "relaxed_in": "r²SCAN+rVV10", "before_relaxation": {"source": "a calculated one from the Alexandria database", "space_group": "P2/m", "cell": {"a": 7.671, "b": 4.436, "c": 8.196, "beta": 108.22}, "sites": [["La", "2m", 0.2661, 0, 0.799], ["La", "2n", 0.2336, 0.5, 0.2021], ["Ge", "1a", 0, 0, 0], ["As", "1e", 0.5, 0.5, 0], ["I", "1f", 0, 0.5, 0.5], ["I", "1g", 0.5, 0, 0.5]]}}, "notes_on_the_results": {"notes": ["Through its 2 As and 3 I, La1 shares edges with 8 La, and corners with 9 La (La–As/I–La 80 to 180°). Through its 1 As and 3 I, La2 shares edges with 5 La, and corners with 10 La (La–As/I–La 80 to 180°). That count leaves out Ge.", "The formation energy is relative to double hcp La, diamond Ge, grey As and solid I₂.", "No lower state came from starting with parallel spins."], "on_the_method": {"known_error": "On compounds with a large volume per atom in our tests, it missed measured formation enthalpies by 0.06 eV per atom and volumes by 1.7% on average. Its competing phases and elements may have used any of our builds. Put on one zero, their energies agreed within 0.13 meV per atom in nine of ten, but about one magnetic run in fifty ended in another state."}}, "run_times": {"relaxation_and_ground_state": ["The learned potential PET-MAD, first guess at the structure, which DFT may not use (8 atoms): 12 s on 4 vCPUs (AMD EPYC).", "r²SCAN+rVV10 single point, 2 runs (8 atoms): 30 s (36 k-points, spin-polarised) and 31 s (120 k-points, light settings) on 4 vCPUs (Intel Xeon).", "r²SCAN+rVV10 single point, 3 runs (8 atoms): from 10 s to 20 s (both of those: 120 k-points, spin-polarised, light settings) on 16 vCPUs (Intel Xeon), summing to 44 s.", "r²SCAN+rVV10 relaxation (8 atoms, 144 k-points, 5 steps): 19 s on 16 vCPUs (Intel Xeon).", "r²SCAN+rVV10 single point with band energies (8 atoms, 168 k-points, bands at 261 k-points): 14 s on 16 vCPUs (Intel Xeon).", "r²SCAN+rVV10 single point with density of states (8 atoms, 80 k-points, 640-point k-mesh for the density of states): 14 s on 16 vCPUs (Intel Xeon).", "r²SCAN+rVV10+SOC single point with density of states (8 atoms, 80 k-points, 640-point k-mesh for the density of states): 70 s on 16 vCPUs (Intel Xeon).", "Together these used 48 vCPU-minutes."]}}